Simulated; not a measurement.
{"material": "amorphous Ta₉₃W₇ oxide", "family": "optical oxide films and glasses", "design": {"base": "Ta", "second": "W", "second_percent": 7, "third": null, "third_percent": 0, "fourth": null, "fourth_percent": 0}, "nominal_atomic_percent": {"O": 71.71, "Ta": 26.31, "W": 1.98}, "method": "The learned potential PET-MAD-S 1.6 cooled 6 melts of about 99 atoms (starting temperature 3900 to 4400 K) at 85 to 98 K/ps, with its pressure corrected to DFT's, to 45% of their starting temperature, and then to 300 K in a few ps. r²SCAN+rVV10 then relaxed each glass's atoms and volume at 0 K. Springs kept the hot anions from pairing. So fast a quench leaves more disorder than a real glass has, and the composition may really crystallise or unmix. VASP then calculated the cells in r²SCAN+rVV10 at one k-point, without spin. A cell counts as relaxed if no force is over 0.15 eV/Å. A learned potential proposes how the ions follow a strain or a field, and directions in which it slides are pinned. That can leave one cell's modulus a fifth too high. The moduli are Voigt's averages, an upper bound. Neighbours are counted within 1.32 times the cation's usual distance to its three nearest anions, and their means are over the cations. The mean bond length averages each kind of bond's median. The formation energy is from the elements' crystals and molecules, whose runs had their own cutoff and k-meshes, with no correction. The electrons' responses are plain r²SCAN's. The spectrum is of independent electrons on a finer mesh, with the empty bands raised by HSE06's shift. Tauc's line is fitted where α is 30,000 to 200,000 per cm, and no gap is given where it ends well below the cells' lowest transitions. The index is at 633 nm, from ε∞ in a finite field, with that spectrum's dispersion.", "check_against_measurements": {"summary": "Against measurements on dense films and bulk glasses of oxides and oxynitrides, this method's mean error, and its root-mean-square error in a change, were: density 1% low and 5% (45 cases); Young's modulus 18% low and 21% (29 cases); index 1% high and 3% (34 cases); dielectric constant κ 3% low and 37% (76 cases); Tauc gap 13% low and 23% (31 cases, and 1 with no value). Over amorphous materials of all sorts, they were 1% high and 2% for 50 bond lengths, and 1% high and 13% for 53 coordination numbers. No formation energy or thermal conductivity was compared.", "properties": {"density": {"bar": "met", "least_change_taken_as_resolved": "12%"}, "Young's modulus": {"bar": "missed, with an error in a change of 21% (23% among films), against a bar of 11% and 64% for predicting no change", "least_change_taken_as_resolved": "26%"}, "refractive index": {"bar": "missed, with an error in a change of 4.1% among films, against a bar of 3.5% and 19% for predicting no change", "least_change_taken_as_resolved": "7%"}, "dielectric constant κ": {"bar": "missed, with an error in a change of 37% (45% among films), against a bar of 15% and 90% for predicting no change", "least_change_taken_as_resolved": "57%"}, "Tauc gap": {"bar": "missed, with an error in a change of 23%, against a bar of 9% and 39% for predicting no change", "least_change_taken_as_resolved": "26%"}, "mean bond length": {"bar": "missed, with an error in a change of 2.7% among films, against a bar of 2% and 22% for predicting no change", "least_change_taken_as_resolved": "4%"}, "mean coordination number": {"bar": "missed, with an error in a change of 13% (15% among films), against a bar of 10% and 69% for predicting no change", "least_change_taken_as_resolved": "17%"}}}, "density_g_per_cm3": {"mean": 7.264, "standard_error": 0.13, "cells": 6}, "youngs_modulus_gpa": {"mean": 86.08, "standard_error": 4.352, "cells": 6}, "refractive_index": {"mean": 2.1, "standard_error": 0.004, "cells": 4}, "static_dielectric_constant": {"mean": 19.524, "standard_error": 0.497, "cells": 4}, "tauc_gap_ev": {"mean": 4.433, "standard_error": 0.059, "cells": 4}, "mean_coordination": {"mean": 5.536, "standard_error": 0.074, "cells": 6}, "mean_bond_length_angstrom": {"mean": 1.94, "standard_error": 0.004, "cells": 6}, "formation_energy_ev_per_atom": {"mean": -2.959, "standard_error": 0.005, "cells": 6}, "reuss_lower_bound_on_youngs_modulus_gpa": 73.978, "neighbours": {"O": {"Ta": {"number": 2.035, "median_distance_angstrom": 1.946}, "W": {"number": 0.148, "median_distance_angstrom": 1.862}}, "Ta": {"O": {"number": 5.558, "median_distance_angstrom": 1.946}}, "W": {"O": {"number": 5.25, "median_distance_angstrom": 1.862}}}, "spectrum": {"note": "Near and below the gap it includes the defect states that so fast a quench leaves.", "photon_energy_ev": [3.4, 3.9, 4.4, 4.9, 5.4, 5.9, 6.4, 6.9, 7.4], "epsilon_2": [0.0, 0.008, 0.029, 0.567, 2.187, 4.341, 5.645, 5.594, 5.24]}, "notes_on_the_results": {"remarks": ["HSE06's highest filled and lowest empty levels at Γ, which may be a defect's, lie 3.97, 4.33, 4.65, 4.45 eV apart in the cells. It puts the six levels on each side of the gap 1.05 eV further apart, on average, than r²SCAN does.", "Tauc's line is fitted to the cells' mean r²SCAN spectrum of independent electrons, raised by that much, where α is 30,000 to 200,000 cm⁻¹. α first reaches 10,000 cm⁻¹ at 4.60 eV and 100,000 cm⁻¹ at 5.15 eV.", "The cells' own indices are 2.096, 2.113, 2.094, 2.099, and those cells' mean density is 7.319 g/cm³."]}, "run_times": ["melt and quench on the learned potential PET-MAD-S 1.6 (with VASP's single points, to correct its pressure), 6 runs (99 atoms): 5,469 to 10,273 s each on 4 vCPUs (AMD EPYC).", "r²SCAN+rVV10 relaxation in VASP, 6 runs (99 atoms): 626 to 1,846 s each on 16 vCPUs (AMD EPYC).", "r²SCAN response to a field in VASP, 4 runs (99 atoms): 2,292 to 5,263 s each on 16 vCPUs (AMD EPYC).", "r²SCAN+rVV10 force constants in VASP, 4 runs (99 atoms): 601 to 1,200 s each on 16 vCPUs (AMD EPYC, Intel Xeon).", "r²SCAN+rVV10 elastic constants in VASP, 6 runs (99 atoms): 913 to 1,977 s each on 16 vCPUs (AMD EPYC, Intel Xeon).", "HSE06 levels in VASP, 4 runs (99 atoms): 262 to 434 s each on 16 vCPUs (AMD EPYC, Intel Xeon).", "r²SCAN optical spectrum in VASP, 4 runs (99 atoms): 695 to 904 s each on 16 vCPUs (AMD EPYC).", "r²SCAN response to a field in VASP (again, by damped steps, as the Born charges had missed their sum rule) (99 atoms): 6,047 s on 16 vCPUs (AMD EPYC)."]}